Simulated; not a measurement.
{"formula": "Cr5SnSe8", "space_group": "Cm", "property": "lattice thermal conductivity", "of": {"temperature_K": 600}, "method": {"name": "the phonons' Boltzmann equation by relaxation times, with three-phonon and isotope scattering but none by electrons or spins, and wave-like tunnelling between branches, on forces from r²SCAN", "program": "The DFT code and phono3py 4.13, with our own scripts for the force constants", "known_error": "In our tests near 300 K, some in PBEsol, crystals that were too anharmonic for this method or had imaginary modes came out at 0.3 to 4 times the measured value."}, "notes": ["The crystal is taken as perfectly ordered, and any mixing of its elements on one kind of site, as in a solid solution, would usually lower the conductivity, and greatly if their masses differ widely.", "The supercells' electrons are smeared by 0.2 eV, which weakens any anomaly that comes from the Fermi surface.", "Wavevectors q are in the reciprocal axes of the conventional cell.", "The values leave out spin–orbit coupling.", "The remaining notes are on the crystal's structure and ground state.", "Without a U, r²SCAN can turn an insulating sulfide or selenide with moments into a metal, as r²SCAN did GaV₄S₈ in our tests, though most such metals had no gap in HSE06 either.", "r²SCAN can give a metal moments that are too large, or that the real one lacks, and can choose the wrong order.", "r²SCAN's large moments on Cr made several metals' volumes over 5% too large in our tests."], "caution": "Some of these results are doubtful; see the notes after them.", "structure": {"cell": {"a": 19.236, "b": 3.659, "c": 9.041, "beta": 104.85}, "sites": [["Cr", "2a", 0, 0, 0], ["Cr", "2a", 0.0482, 0, 0.3552], ["Cr", "2a", 0.34, 0, 0.0272], ["Cr", "2a", 0.639, 0, 0.6993], ["Cr", "2a", 0.6864, 0, 0.0591], ["Sn", "2a", 0.8901, 0, 0.4828], ["Se", "2a", 0.1068, 0, 0.8807], ["Se", "2a", 0.1685, 0, 0.5385], ["Se", "2a", 0.2598, 0, 0.2117], ["Se", "2a", 0.425, 0, 0.8504], ["Se", "2a", 0.5102, 0, 0.5246], ["Se", "2a", 0.5802, 0, 0.1856], ["Se", "2a", 0.7656, 0, 0.8765], ["Se", "2a", 0.9148, 0, 0.1857]], "relaxed_in": "r²SCAN", "starting_structure": "a calculated one from the Alexandria database"}, "values": {"conductivity_W_per_m_K": null}, "ground_state": {"method": "r²SCAN", "program": "dft", "energy_above_hull_meV_per_atom": 45, "magnetic_order": "ferromagnetic"}, "notes_on_the_results": {"notes": ["The conductivity isn't settled, since the fitted force constants give imaginary phonons, among them one of 15i cm⁻¹ at q = (0, 3/11, 0) (in the Brillouin zone of Cm), with 94% of its kinetic energy on Sn, so the crystal may be unstable at 0 K in this method, though the error from the fit or the k-points can be as large in a soft mode.", "With the imaginary modes simply left out, phono3py gives 0.33 W/(m K) at 600 K, as a mean over directions, with principal values from 0.27 to 0.42. That is by relaxation times and tunnelling, and without four-phonon scattering. It may be far off, and counts as no value. In our test in DFT, five real crystals with modes of up to 110i cm⁻¹ came out at 0.3 to 1.9 times their measured conductivities.", "The forces are those of the ferromagnetic state that was calculated, at 0 K. Heat that the spins carry is left out, and so is their scattering of phonons. That scattering would lower the lattice's part, above all where the spins are disordered. In r²SCAN the crystal has no gap, or one of under 0.1 eV. Heat that electrons carry, which is most of a good metal's, is left out, and so is their scattering of phonons. In our test, InAs, InSb and black phosphorus, whose calculated gaps are under 0.1 eV, came within 13% of their measured conductivities. Cu, TiC and θ-TaN came within 15% of the lattice's part in published calculations that have that scattering, but W was 4 times as high. Al was about 2 to 3.5 times as high as published even without it. TiN, HfN, TaC and NbC, which were checked for their high values, were 4 to 9 times as high as published lattice parts.", "A separate calculation of its harmonic spectrum, by frozen waves, found no imaginary mode at its own wavevectors."]}, "run_times": {"this_property": ["Drawing of randomly displaced supercells: 2 s on 4 vCPUs (AMD EPYC).", "r²SCAN single point, 146 runs (spin-polarised): from 34 s (42 atoms, 3×3×3 k-mesh) to 6.7 min (70 atoms, 18 k-points) on 16 vCPUs, summing to 5.7 h.", "phono3py, harmonic phonons, after a fit of force constants to given forces (14 atoms, 630 q-points): 4.0 min on 16 vCPUs (AMD EPYC).", "phono3py, phonon Boltzmann transport by relaxation times with three-phonon scattering, after a fit of force constants to given forces (14 atoms, 630 q-points): 7.6 min on 16 vCPUs (AMD EPYC).", "Together these used 94 vCPU-hours."]}}